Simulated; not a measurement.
{"formula": "Au3Sn2Sb", "space_group": "C2/c", "property": "band gap", "method": {"name": "HSE06, without phonons or spin–orbit coupling, but for the values that name the coupling", "program": "dft", "known_error": "In our tests HSE06 closed several narrow gaps, of up to 0.3 eV, and an optical one of 0.75 eV. A zero can also be false where the real crystal has a lower symmetry."}, "structure": {"cell": {"a": 11.076, "b": 8.614, "c": 6.877, "beta": 112.34}, "sites": [["Au", "4e", 0, 0.1662, 0.25], ["Au", "8f", 0.1691, 0.3363, 0.0829], ["Sn", "8f", 0.1643, 0.0107, 0.0839], ["Sb", "4e", 0, 0.4856, 0.25]], "relaxed_in": "r²SCAN", "starting_structure": "a calculated one from the Alexandria database"}, "values": {"band_gap_eV": 0.0, "band_gap_with_spin_orbit_eV": 0.0}, "ground_state": {"method": "r²SCAN", "program": "dft", "energy_above_hull_meV_per_atom": 50, "band_gap_eV": 0.0, "band_gap_with_spin_orbit_eV": 0.0, "magnetic_order": "none"}, "notes_on_the_results": {"notes": ["When HSE06 is made self-consistent with spin–orbit coupling, there is still no gap."]}, "run_times": {"this_property": ["HSE06 single point with band energies (12 atoms, 60 k-points, bands at 12 k-points): 63 s on 16 vCPUs (Intel Xeon).", "r²SCAN+SOC single point with band energies (12 atoms, 105 k-points, with a search for the band edges over many further k-points): 2.2 min on 16 vCPUs (Intel Xeon).", "HSE06+SOC single point with band energies (12 atoms, 60 k-points, bands at 3 k-points): 4.9 min on 16 vCPUs (AMD EPYC).", "Together these used 2.2 vCPU-hours."]}}